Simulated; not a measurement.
{"formula": "In0.244Al0.756Sb", "space_group": "F-43m", "property": "random alloy", "of": {"alloy": "In1-xAlxSb", "x": 0.756}, "method": {"name": "r²SCAN+rVV10 on a special quasirandom cell of 90 atoms, at 0 K and without the entropy of mixing; the gap is HSE06's without spin–orbit coupling, self-consistent on one k-point, plus what a dense mesh adds in the end members, and with degenerate band edges averaged", "program": "The DFT code, and icet 4.0 for the arrangement", "known_error": "In our tests on 14 alloys of tetrahedral semiconductors, the gap (with spin–orbit coupling, where that was calculated) was on average 0.2 eV narrower than the measured one (mostly at low temperature); outside the nitrides the bowing was on average 0.1 eV off, and usually too small; and six alloys' interaction parameters lay on average 0.03 eV from those fitted to phase diagrams, usually above."}, "notes": ["A point with no name holds a band edge of an end member, and in the alloy may lie on a valley's slope.", "The distances are means over each shared site's 4 nearest atoms.", "The formation energy is relative to fcc Al, fcc In and rhombohedral Sb.", "Our list of phases has no other structure of this formula, so none was compared.", "Coordinates of k are in the reciprocal axes of the conventional cell."], "structure": {"cell": {"a": 6.242}, "sites": [[{"In": 0.244, "Al": 0.756}, "4a", 0, 0, 0], ["Sb", "4c", 0.25, 0.25, 0.25]], "relaxed_in": "r²SCAN+rVV10", "starting_structure": "one between the relaxed InSb and AlSb, both begun in the structure of InSb, which is a measured one from the Crystallography Open Database"}, "values": {"band_gap_eV": 1.69, "band_gap_with_spin_orbit_eV": 1.48, "gap_type": "indirect", "valence_top_at": "Γ", "conduction_bottom_at": "L", "least_direct_gap_eV": 1.8, "gaps_to_the_conduction_edge_at_other_points_eV": {"near k = (0.89, 0, 0)": 1.72, "near k = (0.39, 0.39, 0.39)": 1.74}, "bowing_at_this_x_eV": 0.29, "end_members_gaps_in_this_structure_eV": {"InSb": 0.37, "AlSb": 1.76}, "mixing_energy_meV_per_atom": 4.6, "interaction_parameter_eV_per_shared_site": 0.05, "formation_energy_eV_per_atom": -0.224, "density_g_per_cm3": 4.65, "volume_Å3_per_atom": 30.4, "volume_above_vegards_law_percent": -0.3, "mean_nearest_neighbour_distances_Å": {"In–Sb": 2.8, "Al–Sb": 2.67}}, "ground_state": {"method": "r²SCAN+rVV10", "program": "dft", "energy_above_hull_meV_per_atom": 5}, "notes_on_the_results": {"notes": ["The gap with spin–orbit coupling is HSE06's, less the 0.21 eV that the coupling takes from r²SCAN+rVV10's gap in this cell.", "The bowing is of the gap from Γ to L, which is 1.08 eV in InSb and 1.97 in AlSb.", "The structure is the supercell's average, in InSb's symmetry, and the atoms lie up to 0.21 Å from its sites. A learned potential took the relaxation's first steps, and DFT finished it."]}, "run_times": {"this_property": ["r²SCAN+rVV10 single point, 9 runs (2 atoms): from 2 s (6×6×6 k-mesh, light settings) to 24 s (360 k-points) on 4 vCPUs, summing to 64 s.", "r²SCAN+rVV10 relaxation, 2 runs (2 atoms, 4 steps): 4 s (6×6×6 k-mesh) and 19 s (11×11×11 k-mesh) on 4 vCPUs.", "r²SCAN+rVV10 relaxation (90 atoms, 2×2×2 k-mesh, 4 steps): 20 min on 16 vCPUs (Intel Xeon).", "r²SCAN+rVV10 single point with band energies, 7 runs (2 atoms): from 3 s (7×7×7 k-mesh, bands at 2 k-points) to 5 s (45 k-points, bands at 5 k-points) on 4 vCPUs, summing to 28 s.", "r²SCAN+rVV10 single point with band energies (90 atoms, 1 k-point, bands at 16 k-points): 21 min on 16 vCPUs (Intel Xeon).", "r²SCAN+rVV10+SOC single point with band energies, 3 runs (2 atoms): from 20 s (6×6×6 k-mesh, bands at 7 k-points) to 31 s (45 k-points, bands at 5 k-points) on 4 vCPUs (Intel Xeon), summing to 72 s.", "r²SCAN+rVV10+SOC single point with band energies (90 atoms, 1 k-point, bands at 2 k-points): 23 min on 32 vCPUs (Intel Xeon).", "The learned potential PET-MAD, first guess at the structure, which DFT may not use (2 atoms): 14 s on 4 vCPUs (Intel Xeon).", "The learned potential PET-MAD, relaxations of the shaken end members, with the choice of their supercell (90 atoms): 38 s on 4 vCPUs (Intel Xeon).", "HSE06 single point with band energies, 4 runs (2 atoms, bands at 5 k-points): from 14 s (6×6×6 k-mesh) to 27 s (45 k-points) on 16 vCPUs, summing to 85 s.", "icet and the learned potential PET-MAD, search for a special quasirandom structure, and its relaxation to start DFT from (90 atoms): 36 s on 4 vCPUs (Intel Xeon).", "HSE06 single point with unfolded bands (90 atoms, 1 k-point, bands at 5 k-points): 39 min on 32 vCPUs (Intel Xeon).", "Together these used 44 vCPU-hours.", "Of these, the runs added for a random alloy's supercell used 44 vCPU-hours.", "Its runs, timed or not, include those on its pure end members."]}}